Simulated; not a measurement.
{"formula": "NaSn(BF4)F2", "space_group": "P1", "property": "band gap", "method": {"name": "HSE06, without phonons or spin–orbit coupling, but for the values that name the coupling", "program": "dft"}, "notes": ["The change that spin–orbit coupling makes to the gap is from HSE06 made self-consistent with it.", "Coordinates of k are in the reciprocal axes of the conventional cell."], "structure": {"cell": {"a": 4.649, "b": 4.711, "c": 6.302, "alpha": 66.26, "beta": 76.85, "gamma": 87.53}, "sites": [["Na", "1a", 0, 0, 0], ["Sn", "1a", 0.57, 0.6278, 0.7371], ["B", "1a", 0.1006, 0.3464, 0.3638], ["F", "1a", 0.0389, 0.0821, 0.3316], ["F", "1a", 0.1896, 0.2642, 0.5764], ["F", "1a", 0.3221, 0.5393, 0.1709], ["F", "1a", 0.5452, 0.151, 0.898], ["F", "1a", 0.8439, 0.5178, 0.3732], ["F", "1a", 0.9374, 0.5821, 0.8785]], "relaxed_in": "r²SCAN", "starting_structure": "a calculated one from the Alexandria database"}, "values": {"band_gap_eV": 5.64, "gap_type": "indirect", "valence_top_at": "zone-boundary point k = (0.5, −0.5, 0)", "conduction_bottom_at": "zone-boundary point k = (0, 0, 0.5)", "least_direct_gap_eV": 6.28, "least_direct_gap_at": "zone-boundary point k = (0.5, 0, 0)", "band_gap_with_spin_orbit_eV": 5.61, "least_direct_gap_with_spin_orbit_eV": 6.21}, "ground_state": {"method": "r²SCAN", "program": "dft", "energy_above_hull_meV_per_atom": 48, "band_gap_eV": 4.9, "band_gap_with_spin_orbit_eV": 4.87, "magnetic_order": "none"}, "notes_on_the_results": {"on_the_method": {"known_error": "In our tests on ten ionic halides to which it gave 4 to 6 eV, HSE06 was 1.1 to 2.6 eV narrower than the measured band gap."}}, "run_times": {"this_property": ["HSE06 single point with band energies, 2 runs (9 atoms): 9 s (36 k-points, bands at 2 k-points) and 14 s (48 k-points, bands at 6 k-points) on 16 vCPUs (Intel Xeon).", "HSE06+SOC single point with band energies (9 atoms, 36 k-points, bands at 2 k-points): 80 s on 16 vCPUs (Intel Xeon).", "Together these used 27 vCPU-minutes."]}}